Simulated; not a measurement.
{"series": "A metal's adatom takes a ligand from the terrace and desorbs (the metal and its face: Ag on Ag(111); the element that it takes: Br; its other ligands, which are O atoms: 0; the atoms of that element on the cell's terrace: 1)", "what_changes": "the atoms of that element that it already has", "about": "These values are gathered from the members' own records, and the series may have further members that aren't given here. A pair of members is compared in the methods that have both. The methods disagree on it if two put it in opposite orders, each by more than any stated margin, and it's otherwise too close to tell if one is within that margin. Signs are counted likewise. A percentage is null where the mean size is within the margin. Agreement between methods doesn't show that they're right.", "quantities": [{"quantity": "the barrier to the ligand's uptake, from the lowest earlier minimum, in eV", "methods_and_checks": ["Plane-wave PAW DFT on slabs in the DFT code, with no zero-point terms. A learned potential proposed the structures, r²SCAN+rVV10 converged them, and any other method is a single point on those. This sort of step hasn't been checked against measurements. In a related check of 14 measured bonds of H, O, Cl and I atoms to metals, r²SCAN+rVV10 overbound by a mean 12% (28% in the four with a halogen), where RPBE erred by 5%. RPBE has no dispersion term, so can put a state that dispersion binds, as it does a large adsorbed molecule, far too high. The methods' agreement is therefore also counted without it. Each member's path starts from just one arrangement. So a difference of several tenths of an eV, or as much as a barrier itself, may only reflect the side from which the ligand comes, or a missed path."], "members": [{"member": "0", "note": "The barrier's saddle is that of the approach across the terrace, with the new bond's atoms still 3.6 Å apart.", "r²SCAN+rVV10": 0.06, "rev-vdW-DF2": 0.06, "RPBE": 0.04}, {"member": "1", "note": "Its own record lists a doubt.", "r²SCAN+rVV10": 0.05, "rev-vdW-DF2": 0.06, "RPBE": 0.07}], "agreement": {"margin": 0.03, "all methods but RPBE": {"on_each_member's_sign": {"agree": 2, "disagree": 0}, "on_each_pair's_order": {"agree": 0, "disagree": 0, "too_close_to_tell": 1}}, "all methods": {"on_each_member's_sign": {"agree": 2, "disagree": 0}, "on_each_pair's_order": {"agree": 0, "disagree": 0, "too_close_to_tell": 1}}, "rev-vdW-DF2 against r²SCAN+rVV10": {"on_each_member's_sign": {"agree": 2, "disagree": 0}, "on_each_pair's_order": {"agree": 0, "disagree": 0, "too_close_to_tell": 1}, "mean_difference": 0.005, "mean_absolute_difference_as_percent_of_the_mean_size": 9.1, "mean_absolute_difference_in_changes_between_members_as_percent_of_their_mean_size": null}, "RPBE against r²SCAN+rVV10": {"on_each_member's_sign": {"agree": 2, "disagree": 0}, "on_each_pair's_order": {"agree": 0, "disagree": 0, "too_close_to_tell": 1}, "mean_difference": 0.0, "mean_absolute_difference_as_percent_of_the_mean_size": 36.4, "mean_absolute_difference_in_changes_between_members_as_percent_of_their_mean_size": null}}}, {"quantity": "the reaction energy of the ligand's uptake, to the lowest adsorbed product found, in eV", "methods_and_checks": ["Plane-wave PAW DFT on slabs in the DFT code, with no zero-point terms. A learned potential proposed the structures, r²SCAN+rVV10 converged them, and any other method is a single point on those. This sort of step hasn't been checked against measurements. In a related check of 14 measured bonds of H, O, Cl and I atoms to metals, r²SCAN+rVV10 overbound by a mean 12% (28% in the four with a halogen), where RPBE erred by 5%. RPBE has no dispersion term, so can put a state that dispersion binds, as it does a large adsorbed molecule, far too high. The methods' agreement is therefore also counted without it."], "members": [{"member": "0", "r²SCAN+rVV10": -0.01, "rev-vdW-DF2": 0.01, "RPBE": 0.01}, {"member": "1", "note": "Its own record lists a doubt.", "r²SCAN+rVV10": -0.11, "rev-vdW-DF2": -0.13, "RPBE": -0.18}], "agreement": {"margin": 0.03, "all methods but RPBE": {"on_each_member's_sign": {"agree": 1, "disagree": 0, "too_close_to_tell": 1}, "on_each_pair's_order": {"agree": 1, "disagree": 0}}, "all methods": {"on_each_member's_sign": {"agree": 1, "disagree": 0, "too_close_to_tell": 1}, "on_each_pair's_order": {"agree": 1, "disagree": 0}}, "rev-vdW-DF2 against r²SCAN+rVV10": {"on_each_member's_sign": {"agree": 1, "disagree": 0, "too_close_to_tell": 1}, "on_each_pair's_order": {"agree": 1, "disagree": 0}, "mean_difference": 0.0, "mean_absolute_difference_as_percent_of_the_mean_size": 33.3, "mean_absolute_difference_in_changes_between_members_as_percent_of_their_mean_size": 40.0}, "RPBE against r²SCAN+rVV10": {"on_each_member's_sign": {"agree": 1, "disagree": 0, "too_close_to_tell": 1}, "on_each_pair's_order": {"agree": 1, "disagree": 0}, "mean_difference": -0.025, "mean_absolute_difference_as_percent_of_the_mean_size": 75.0, "mean_absolute_difference_in_changes_between_members_as_percent_of_their_mean_size": 90.0}}}, {"quantity": "the desorption energy of the lowest adsorbed product found, in eV", "methods_and_checks": ["Plane-wave PAW DFT on slabs in the DFT code, with no zero-point terms. A learned potential proposed the structures, r²SCAN+rVV10 converged them, and any other method is a single point on those. This sort of step hasn't been checked against measurements. In a related check of 14 measured bonds of H, O, Cl and I atoms to metals, r²SCAN+rVV10 overbound by a mean 12% (28% in the four with a halogen), where RPBE erred by 5%. RPBE has no dispersion term, so can put a state that dispersion binds, as it does a large adsorbed molecule, far too high. The methods' agreement is therefore also counted without it."], "members": [{"member": "0", "r²SCAN+rVV10": 2.5, "rev-vdW-DF2": 2.06, "RPBE": 1.1}, {"member": "1", "note": "Its own record lists a doubt.", "r²SCAN+rVV10": 3.93, "rev-vdW-DF2": 3.2, "RPBE": 1.98}], "agreement": {"margin": 0.03, "all methods but RPBE": {"on_each_member's_sign": {"agree": 2, "disagree": 0}, "on_each_pair's_order": {"agree": 1, "disagree": 0}}, "all methods": {"on_each_member's_sign": {"agree": 2, "disagree": 0}, "on_each_pair's_order": {"agree": 1, "disagree": 0}}, "rev-vdW-DF2 against r²SCAN+rVV10": {"on_each_member's_sign": {"agree": 2, "disagree": 0}, "on_each_pair's_order": {"agree": 1, "disagree": 0}, "mean_difference": -0.585, "mean_absolute_difference_as_percent_of_the_mean_size": 18.2, "mean_absolute_difference_in_changes_between_members_as_percent_of_their_mean_size": 20.3}, "RPBE against r²SCAN+rVV10": {"on_each_member's_sign": {"agree": 2, "disagree": 0}, "on_each_pair's_order": {"agree": 1, "disagree": 0}, "mean_difference": -1.68, "mean_absolute_difference_as_percent_of_the_mean_size": 52.1, "mean_absolute_difference_in_changes_between_members_as_percent_of_their_mean_size": 38.5}}}, {"quantity": "the reaction energy, to the product in the gas, in eV", "methods_and_checks": ["Plane-wave PAW DFT on slabs in the DFT code, with no zero-point terms. A learned potential proposed the structures, r²SCAN+rVV10 converged them, and any other method is a single point on those. This sort of step hasn't been checked against measurements. In a related check of 14 measured bonds of H, O, Cl and I atoms to metals, r²SCAN+rVV10 overbound by a mean 12% (28% in the four with a halogen), where RPBE erred by 5%. RPBE has no dispersion term, so can put a state that dispersion binds, as it does a large adsorbed molecule, far too high. The methods' agreement is therefore also counted without it."], "members": [{"member": "0", "r²SCAN+rVV10": 2.49, "rev-vdW-DF2": 2.06, "RPBE": 1.11}, {"member": "1", "note": "Its own record lists a doubt.", "r²SCAN+rVV10": 3.82, "rev-vdW-DF2": 3.07, "RPBE": 1.8}], "agreement": {"margin": 0.03, "all methods but RPBE": {"on_each_member's_sign": {"agree": 2, "disagree": 0}, "on_each_pair's_order": {"agree": 1, "disagree": 0}}, "all methods": {"on_each_member's_sign": {"agree": 2, "disagree": 0}, "on_each_pair's_order": {"agree": 1, "disagree": 0}}, "rev-vdW-DF2 against r²SCAN+rVV10": {"on_each_member's_sign": {"agree": 2, "disagree": 0}, "on_each_pair's_order": {"agree": 1, "disagree": 0}, "mean_difference": -0.59, "mean_absolute_difference_as_percent_of_the_mean_size": 18.7, "mean_absolute_difference_in_changes_between_members_as_percent_of_their_mean_size": 24.1}, "RPBE against r²SCAN+rVV10": {"on_each_member's_sign": {"agree": 2, "disagree": 0}, "on_each_pair's_order": {"agree": 1, "disagree": 0}, "mean_difference": -1.7, "mean_absolute_difference_as_percent_of_the_mean_size": 53.9, "mean_absolute_difference_in_changes_between_members_as_percent_of_their_mean_size": 48.1}}}]}